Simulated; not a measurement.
{"formula": "YRh3B", "space_group": "Pm-3m", "property": "surface energy and work function", "of": {"face": "(1 1 0)", "terminations": ["YRhB, with 2 Rh at 1.48 Å beneath it as cut", "2 Rh, with YRhB at 1.48 Å beneath it as cut"]}, "method": {"name": "r²SCAN on a slab", "program": "dft", "known_error": "In our r²SCAN tests on four faces of Fe and Ni, work functions were 0.25 to 1.0 eV too low, and Fe's mean surface energy matched measurement; other magnets' are untested."}, "notes": ["The slab was started in the crystal's magnetic order, and no other was tried at the face.", "The surface stress is rough: in our test on one face of a metal, it went from 0.8 to 1.9 N/m with the mesh and the thickness.", "The cut breaks 24.3 Rh–Rh (2.95 Å), 24.3 Y–Rh (2.95 Å) and 8.1 Rh–B (2.09 Å) bonds per nm², for the two new faces together.", "The slab's two sides differ, so its energy and stress are their means, and any pair of numbers is in the order of the terminations.", "The slab is bare and stoichiometric. A learned potential (PET-OMat) chose its cut and starting positions, from which r²SCAN relaxed it, with its middle held. A reconstruction may have been missed, and no other thickness was tried."], "caution": "The crystal's structure or ground state is in some doubt; see the notes after the results.", "structure": {"cell": {"a": 4.175}, "sites": [["Y", "1a", 0, 0, 0], ["Rh", "3c", 0, 0.5, 0.5], ["B", "1b", 0.5, 0.5, 0.5]], "relaxed_in": "r²SCAN", "starting_structure": "a measured one from the Crystallography Open Database", "slab": {"atoms": 20, "thickness_A": 11.8, "surface_cell": {"a": 4.18, "b": 5.9, "gamma": 90.0}}}, "values": {"mean_surface_energy_J_per_m2": 2.26, "work_function_eV": [3.33, 4.13], "mean_tensile_surface_stress_averaged_over_directions_N_per_m": 1.4, "outer_atoms_move_out_from_slab_middle_A": [{"Y": -0.11, "Rh": -0.21, "B": 0.02}, {"Rh": -0.16}]}, "ground_state": {"method": "r²SCAN", "program": "dft", "energy_above_hull_meV_per_atom": 0, "magnetic_order": "ferromagnetic", "kind_of_order_is_decided_in_this_method": false}, "notes_on_the_results": {"notes": ["Another cut of this face gives 2.22 J/m².", "The remaining notes are on the crystal's structure and ground state.", "The magnetic order is undecided, since the lowest states are too close to rank with confidence. DFT often gives a metal weak moments that the real one lacks, so this one's may not be real."]}, "run_times": {"this_property": ["The learned potential PET-OMat, first guess at the structure, which DFT may not use (5 atoms): 6 s on 4 vCPUs (Intel Xeon).", "The learned potential PET-OMat, screening and relaxations of candidate slabs, 3 runs (at most 96 atoms): from 30 s (1 face) to 1.9 min (7 faces) on 16 vCPUs, summing to 3.0 min.", "r²SCAN relaxation in a fixed cell, 6 runs (spin-polarised, cell with vacuum, 5 steps): from 24 s (15 atoms, 81 k-points) to 2.0 min (50 atoms, 28 k-points) on 16 vCPUs (AMD EPYC), summing to 7.8 min.", "r²SCAN single point, 5 runs (cell with vacuum): from 22 s (15 atoms, 169 k-points, spin-polarised) to 2.5 min (50 atoms, 60 k-points, spin-polarised) on 16 vCPUs (AMD EPYC), summing to 5.5 min.", "r²SCAN single point, 6 runs: from 17 s (5 atoms, 2,704 k-points, spin-polarised) to 5.2 min (10 atoms, 1,620 k-points, spin-polarised) on 4 vCPUs, summing to 9.8 min.", "Together these used 5.0 vCPU-hours.", "These runs were for 5 cuts of its faces together."]}}